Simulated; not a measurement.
{"formula": "MgHf2O5", "space_group": "Cmcm", "property": "point defect", "of": {"defect": "interstitial Hf"}, "method": {"name": "DD-RSH-CAM supercell at one k-point, with the atoms held where r²SCAN left them after a search in PBEsol, and corrected for its size", "program": "VASP 6.6.1, with our DFT code for the band gap and the permittivities, and pydefect 0.10.1 for the correction", "known_error": "This sort of defect wasn't checked systematically, but donors' levels deeper than 0.1 eV were 0.4 eV from measured ones on average, and anion vacancies' 0.2 eV."}, "notes": ["Charges from +4 to 0 were calculated, in a supercell of 80 atoms whose images lie 10.3 Å apart. There, at one mean-value k-point, away from Γ, VASP relaxed 14 defect structures with PBEsol, and then, with r²SCAN, the best at each charge that the defect held. A relaxation stops, often at its first step in the second functional, once it is predicted to gain under 4 meV more in the first or 8 meV in the second, and that gain is counted. One that runs out of steps may have up to 50 meV left. The size correction (after Kumagai and Oba) uses a static permittivity of 11.0 to 13.0 by axis.", "Each charge's spin was chosen at a k-point that splits degenerate levels, and in PBEsol unless another came close there, so a higher one may be the true one. Only its likeliest places were calculated, so a lower one may have been missed. Only the nearest neighbours are listed, so longer bonds may be left out.", "The remaining notes are on the crystal's structure and ground state.", "The gap in r²SCAN is typically 20 to 30% too narrow, by our tests."], "caution": "Some of these results are doubtful; see the notes after them.", "values": {"host_band_gap_eV": 8.06, "stable_charges": [4, 2, 1, 0], "further_charges_may_be_stable": true, "transition_levels": [{"charges": "+4/+2", "above_valence_band_eV": 5.8, "below_conduction_band_eV": 2.26}, {"charges": "+2/+1", "above_valence_band_eV": 6.19, "below_conduction_band_eV": 1.87}, {"charges": "+1/0", "above_valence_band_eV": null, "below_conduction_band_eV": null}]}, "structure": {"cell": {"a": 3.953, "b": 10.297, "c": 10.407}, "sites": [["Mg", "4c", 0, 0.1854, 0.25], ["Hf", "8f", 0, 0.1369, 0.5684], ["O", "4c", 0, 0.7717, 0.25], ["O", "8f", 0, 0.0491, 0.1136], ["O", "8f", 0, 0.3063, 0.0672]], "relaxed_in": "r²SCAN", "starting_structure": "a guess, made by putting other elements into another crystal's structure, and relaxing or resizing it with learned potentials"}, "ground_state": {"method": "r²SCAN", "program": "our DFT code", "energy_above_hull_meV_per_atom": 42, "magnetic_order": "none"}, "notes_on_the_results": {"notes": ["VASP then ran DD-RSH-CAM on six of the defect's structures and on the perfect cell, with the atoms held. Those are the states that were stable in r²SCAN or might become so, with any other spin that lay lowest in PBEsol but that neither of the two could hold, and the hybrid hasn't tested any other charge. The valence-band top is the perfect cell's highest level, moved by r²SCAN's step from its k-point to the true top, and the gap of 8.1 eV is DD-RSH-CAM's by our DFT code. These values leave out spin–orbit coupling, which hardly changes the ground state's gap. DD-RSH-CAM's share of exact exchange falls from 100% at short range to 28% at long range, which is the inverse of the crystal's electronic permittivity, and is half way between at 0.3 Å. Where a band edge is made of d levels whose shell isn't full, DD-RSH-CAM's gap can be far too wide: by 1 to 3 eV in the monoxides from MnO to NiO (Liu et al., 2020, J. Phys.: Condens. Matter 32, 015502). In our tests it is 0.7 eV too wide in TiO₂, whose shell is empty, and in LiCoO₂, whose cobalt has no moment, it is 6.5 eV where HSE06 gives 4.2.", "A carrier that is widely spread in r²SCAN isn't shown to be localised in the hybrid. In so small a cell its exchange with itself and the size correction then make its level too deep, so that isn't settled.", "As the Fermi level rises through the gap, the defect's charge goes from +4 to +2, then +1, then 0. (+4/+2) lies 5.80 eV above the valence-band top and 2.26 eV below the conduction-band bottom. It takes more than one electron at once, but there the charge +3 lies 0.00 eV higher, so near that a negative U isn't shown. (+2/+1) lies 6.19 eV above the valence-band top and 1.87 eV below the conduction-band bottom. (+1/0) isn't settled, and came out 7.90 eV above the valence-band top and 0.16 eV below the conduction-band bottom. No negative state was found to be stable in the gap.", "Counting from the valence-band top, the study from r²SCAN's energies, in HSE06's gap of 6.5 eV, has (+4/+3) at 4.35 eV; (+3/+2) at 4.41 eV; (+2/+1) at 4.88 eV; (+1/0) not settled. That puts (+4/+3) 2.10 eV, (+3/+2) 2.04 eV and (+2/+1) 1.57 eV below HSE06's conduction-band bottom.", "At a charge of +4, it has 6 O at 2.13 to 2.20 Å, and 2 O atoms have moved 0.7 Å towards it. At a charge of +2, it has 7 O at 2.17 to 2.49 Å. At a charge of +1, with one unpaired electron and 73% of the atoms' spin on two Hf, it has 7 O at 2.09 to 2.54 Å. At a charge of 0, with two unpaired electrons and 55% of the atoms' spin on one Hf, it has 4 O at 2.11 to 2.29 Å.", "Where Hf has a partly filled d or f shell, its levels are less sure, since its structures and spins come from semilocal functionals, and a hybrid too can misplace such a shell. No run was made at a negative charge, since the search stops where PBEsol shows no level of the defect's own for more electrons, so such a state isn't ruled out."]}, "run_times": {"this_property": ["Our DFT code, r²SCAN DFPT permittivity and Born charges with their ground state (16 atoms, 48 k-points, further k-points of its own for the field's response): 12 s on 16 vCPUs (AMD EPYC).", "Our DFT code, RPA@r²SCAN dielectric matrix at one q-point with its ground state (16 atoms, 3 k-points, 884 empty bands, 150 eV screening cutoff): 17 s on 16 vCPUs (AMD EPYC).", "Our DFT code, DD-RSH-CAM single point (16 atoms, 24 k-points): 47 s on 16 vCPUs (AMD EPYC).", "Our DFT code, DD-RSH-CAM's screened stand-in single point with band energies (16 atoms, 24 k-points, bands at 2 k-points): 59 s on 16 vCPUs (AMD EPYC).", "Our DFT code, r²SCAN single point (16 atoms, 48 k-points): 11 s on 4 vCPUs (AMD EPYC).", "Our DFT code, HSE06 single point with band energies (16 atoms, 24 k-points, bands at 2 k-points): 48 s on 16 vCPUs (AMD EPYC).", "Our DFT code, r²SCAN single point with band energies (16 atoms, 96 k-points, bands at 4 k-points): 11 s on 4 vCPUs (AMD EPYC).", "Our DFT code, r²SCAN DFPT Γ-point phonons, permittivity and Born charges with their ground state (16 atoms, 48 k-points, further k-points of its own for the field's response): 34 s on 16 vCPUs (AMD EPYC).", "pydefect, finite-size charge corrections, 18 runs: 2 to 3 s each on 4 vCPUs (AMD EPYC), summing to 47 s.", "Its runs, timed or not, include those on the perfect crystal, and the semilocal search for the defect's structures."]}}